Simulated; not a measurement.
{"formula": "RbYO2", "space_group": "R-3m", "property": "point defect", "of": {"defect": "Mg on Y's site"}, "method": {"name": "HSE06 supercell at one k-point, with the atoms held where r²SCAN left them after a search in PBEsol, and corrected for its size", "program": "VASP 6.6.1, with our DFT code for the band gap and the permittivities, and pydefect 0.10.1 for the correction", "known_error": "Only two deep acceptors' levels were checked, which were 0.06 and 0.13 eV deeper than measured; it binds localised holes less deeply than our study in r²SCAN, by up to 2 eV in the widest gaps."}, "notes": ["Charges from +3 to −1 were calculated, in a supercell of 48 atoms whose images lie 9.7 Å apart. There, at one mean-value k-point, away from Γ, VASP relaxed 16 defect structures with PBEsol, and then, with r²SCAN, the best at each charge that the defect held. A relaxation stops, often at its first step in the second functional, once it is predicted to gain under 4 meV more in the first or 8 meV in the second, and that gain is counted. One that runs out of steps may have up to 50 meV left. The size correction (after Kumagai and Oba) uses a static permittivity of 9.9 to 16.1 by axis.", "This Mg has no valence electron left to give once the defect's charge is −1, so at +1 the further holes are on the host's atoms. Only the nearest neighbours are listed, so longer bonds may be left out.", "The remaining notes are on the crystal's structure and ground state.", "The gap in r²SCAN is typically 20 to 30% too narrow, by our tests."], "caution": "Some of these results are doubtful; see the notes after them.", "structure": {"cell": {"a": 3.482, "c": 19.517}, "sites": [["Rb", "3a", 0, 0, 0], ["Y", "3b", 0, 0, 0.5], ["O", "6c", 0, 0, 0.2253]], "relaxed_in": "r²SCAN", "starting_structure": "a calculated one from the Materials Project"}, "values": {"host_band_gap_eV": 5.16, "stable_charges": [1, -1], "further_charges_may_be_stable": true, "transition_levels": [{"charges": "+1/-1", "above_valence_band_eV": 0.98, "below_conduction_band_eV": 4.18}]}, "ground_state": {"method": "r²SCAN", "program": "our DFT code", "energy_above_hull_meV_per_atom": 0, "magnetic_order": "none"}, "notes_on_the_results": {"notes": ["VASP then ran HSE06 on four of the defect's structures and on the perfect cell, with the atoms held. Those are the states that were stable in r²SCAN or might become so, and the hybrid hasn't tested any other charge. The valence-band top is the perfect cell's highest level, moved by r²SCAN's step from its k-point to the true top, and the gap of 5.2 eV is HSE06's by our DFT code.", "As the Fermi level rises through the gap, the defect's charge goes from +1 to −1. (+1/−1) lies 0.98 eV above the valence-band top and 4.18 eV below the conduction-band bottom. It takes more than one electron at once, but there the charge 0 lies 0.08 eV higher, so near that a negative U isn't shown.", "Counting from the valence-band top, the study from r²SCAN's energies, in the same gap, has (+1/0) unsettled at 0.45 eV; (0/−1) at 1.25 eV. That study's energy at a charge of 0 isn't plain r²SCAN's, whose self-interaction tends to spread a carrier. The trapped hole's energy is taken from its orbital, as calculated in the same structure without that carrier.", "At a charge of −1, it has 6 O at 2.26 to 2.33 Å, where Y had 6 O at 2.31 Å. At a charge of +1, it has 6 O at 2.04 to 2.48 Å, where Y had 6 O at 2.31 Å, and lies 0.4 Å off the site, and 2 O atoms have moved 0.8 Å towards the defect's site, and two O have formed a bond of 1.56 Å.", "With self-interaction taken out, the study in r²SCAN traps a hole 1.25 eV from the valence-band top, at a charge of 0. Methods can differ by half an eV or more on such a carrier, even on one structure.", "HSE06 often makes so wide a gap too narrow, by a few tenths of an eV or, in the widest, by over 2 eV, so levels may lie further from one edge or both than is given, and one just inside the true gap may be missed.", "Another form of this crystal is 2 meV per atom lower, so this one may be unstable to a distortion that this supercell can't hold."]}, "run_times": {"this_property": ["Our DFT code, r²SCAN single point (4 atoms, 196 k-points): 5 s on 4 vCPUs (AMD EPYC).", "Our DFT code, HSE06 single point with band energies (4 atoms, 81 k-points, bands at 2 k-points): 13 s on 16 vCPUs (AMD EPYC).", "Our DFT code, r²SCAN single point with band energies (4 atoms, 432 k-points, bands at 4 k-points): 6 s on 4 vCPUs (AMD EPYC).", "Our DFT code, r²SCAN DFPT Γ-point phonons, permittivity and Born charges with their ground state (4 atoms, 196 k-points, further k-points of its own for the field's response): 11 s on 4 vCPUs (AMD EPYC 9R45).", "pydefect, finite-size charge corrections, 26 runs: 2 to 3 s each on 4 vCPUs, summing to 55 s.", "Its runs, timed or not, include those on the perfect crystal, and the semilocal search for the defect's structures."]}}